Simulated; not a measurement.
{"property": "XPS core-level shifts at a defect", "host": "4H-SiC", "formula": "SiC", "space_group": "P6_3mc", "defect": "Ge on a site of Si next to P on a site of Si", "symbol": "Ge_Si–P_Si(+1)", "charge": 1, "series": ["Core-level shifts of Ge in 4H-SiC", "Core-level shifts of P in 4H-SiC", "Core-level shifts of the host's atoms around a guest on a site of Si next to P on a site of Si in 4H-SiC"], "method": "Every value is calculated by DFT, and not measured, in the plane-wave PAW program VASP 6.6.1. The cell has 160 sites, on a lattice from r²SCAN in our DFT code, with one mean-value k-point, a cutoff of 410 eV, a finer grid for the density than usual and the PAW files C, Ge_d_GW, P_GW and Si_GW. The start is the lowest state of this charge in an earlier search of many sites, shapes and spins, in r²SCAN and HSE06. Its relaxation is in the meta-GGA r²SCAN, as a closed shell. That state's bonds, charges and core levels are used to choose at most three atoms, within 5.5 Å of the defect. On that structure, r²SCAN, the screened hybrid HSE06 and the GGA PBEsol give each one's binding energy as the difference of two total energies (ΔSCF), without and with a whole core hole. Its electron leaves the cell, the valence electrons relax, and the atoms and the other core electrons are held. The hole has no spin, and there is no spin–orbit coupling. Such an energy holds a constant of the PAW file, so only its shift is given, from a reference in the same supercell. Our own code aligns each cell with the perfect one by its far atoms' core levels, and takes out the potential of a charged defect's images, as Kumagai and Oba's point charges (Phys. Rev. B 89, 195205) in the crystal's calculated static permittivity. Bader charges are from critic2, with the smooth valence density summed in the whole density's basins, so they can differ from all-electron ones. The warm-ups start from neutral atoms' density, which in a charged cell draws a harmless warning from VASP's mixer (BRMIX).", "definitions": "A positive shift is to a higher binding energy. It's that between two peaks of one sample, with one Fermi level, in the limit of few defects. A defect that moves the Fermi level also moves all the peaks together, which isn't counted. A charged defect's own potential is counted, with no screening by free carriers or by a nearby defect of the other sign. The initial-state part is from the Kohn–Sham core level in the ground state, and the screening part is the rest, which is negative where the electrons screen the hole better than at the reference. The final state is the one that an SCF with a closed shell reached, and there are no satellites, widths or intensities. Few atoms lie beside a dilute defect, so a shift doesn't show that its peak could be seen. A small v is a vacancy.", "lab_check": "This method missed its lab check, whose mark was a mean miss of 25%. On 36 shifts of a host's atom with one or two known bonds changed, r²SCAN's mean miss was 0.63 eV, or 56% of the measured shifts' mean size (59% in HSE06 and 52% in PBEsol). Of the 34 that were measured at 0.3 eV or more, it gave 33 the right sign and 1 almost no shift, but it gave the smaller shift of Si–H in silicon the wrong sign. All are lines of O, C, Si, Ge or As, so no metal's line was checked, and none was measured at a lone defect in a bulk crystal. They are of the same bond at a surface, at an interface or in a film, where its strain, screening and charge differ. Our shift was too large in 13 of the 14 where our defect was charged (mostly O–H), and too small in 15 of the 22 where it was neutral. On 6 shifts between two forms of a guest, mostly in heavily doped or implanted samples, r²SCAN's mean miss was 2.55 eV (89%), with every sign right. Most of that miss is from two shifts in SiO₂ between forms of opposite charge, which it made about 2.5 times too large.", "known_error": "In our tests in r²SCAN, a cell about twice as large moved 35 shifts at 16 charged defects by a mean 0.02 eV (1.5% of their mean size) and at most 0.08, and 12 shifts at 6 neutral ones by a mean 0.04 eV (6%) and at most 0.15, at a deep defect in silicon. A cutoff of 600 eV with harder PAW files for the light elements moved 20 shifts by a mean 0.01 eV (0.7%). Like atoms' core levels in the perfect cells differ by up to 0.04 eV, and mostly by under 0.01, so a shift of under 0.1 eV means little. Searching 61 defects again, with three times the random moves, found a lower state at 7 of their 183 stable charges (4%).", "notes": ["In our tests on a few gas molecules, the frozen core of this PAW file for P made P 2p shifts about 8% larger than all-electron ΔSCF's in PySCF."], "lines": [{"line": "Ge 2p", "atom": "Ge1", "which": "the defect's own Ge", "neighbours_in_r²SCAN": "4 C at 1.95 to 1.99 Å", "Bader_charge_in_r²SCAN_e": 1.5, "against": "the line of Ge_Si(0) in the same crystal", "shift_eV": {"r²SCAN": 0.46, "HSE06": 0.47, "PBEsol": 0.45}, "agreement_between_methods": "The three methods agree on the sign. They span 0.02 eV, or 4% of their mean size.", "parts_in_r²SCAN_eV": {"initial_state": 0.46, "screening": 0.0}, "alignment_and_images_included_in_r²SCAN_eV": 0.33, "reference_sites_in_r²SCAN": [{"neighbours": "4 C at 1.96 Å", "Bader_charge_e": 1.49}]}, {"line": "P 2p", "atom": "P2", "which": "the defect's own P", "neighbours_in_r²SCAN": "4 C at 1.81 to 1.82 Å", "Bader_charge_in_r²SCAN_e": 2.41, "against": "the line of P_Si(+1) in the same crystal", "shift_eV": {"r²SCAN": -0.02, "HSE06": -0.02, "PBEsol": -0.02}, "agreement_between_methods": "The three methods agree that it's within 0.1 eV of zero. They span 0.00 eV.", "parts_in_r²SCAN_eV": {"initial_state": -0.03, "screening": 0.01}, "alignment_and_images_included_in_r²SCAN_eV": -0.03, "reference_sites_in_r²SCAN": [{"neighbours": "4 C at 1.82 Å", "Bader_charge_e": 2.38}]}, {"line": "C 1s", "atom": "C3", "which": "the C whose bonds the defect changes most, or one of several such, which is on or near a site of its own, 1.8 Å from the nearest part of the defect", "neighbours_in_r²SCAN": "1 P at 1.81 Å, 2 Si at 1.91 Å and 1 Ge at 1.99 Å", "Bader_charge_in_r²SCAN_e": -2.26, "against": "the line of C on the same kind of site in the perfect crystal", "shift_eV": {"r²SCAN": 1.16, "HSE06": 1.17, "PBEsol": 1.12}, "shift_from_the_mean_line_of_all_its_sites_eV": {"r²SCAN": 1.18, "HSE06": 1.2, "PBEsol": 1.14}, "agreement_between_methods": "The three methods agree on the sign. They span 0.05 eV, or 4% of their mean size.", "parts_in_r²SCAN_eV": {"initial_state": 1.3, "screening": -0.14}, "alignment_and_images_included_in_r²SCAN_eV": 0.31, "reference_sites_in_r²SCAN": [{"share": 0.5, "neighbours": "4 Si at 1.88 to 1.90 Å", "Bader_charge_e": -2.77, "shift_from_the_mean_eV": -0.03}, {"is_this_atom's": true, "share": 0.5, "neighbours": "4 Si at 1.89 Å", "Bader_charge_e": -2.77, "shift_from_the_mean_eV": 0.03}]}], "structure_in_r²SCAN": {"shape": "One Ge lies on a 4-fold site of Si, with 4 C at 1.95 to 1.99 Å. One P lies on a 4-fold site of Si, with 4 C at 1.81 to 1.82 Å. Those two atoms are 3.10 Å apart. The site of Si that holds Ge is of kind 2 of 2, which has 4 C at 1.89 to 1.90 Å in the perfect crystal. The site of Si that holds P is of kind 1 of 2, which has 4 C at 1.88 to 1.89 Å in the perfect crystal.", "largest_force_eV_per_Å": 0.01, "triplet_above_the_closed_shell_at_this_structure_and_k_point_eV": 3.01, "nearest_and_most_shifted_atoms": {"columns": "atom, x, y and z (Å from the defect's middle), Bader charge (e), and initial-state shift (eV; C 1s, Ge 2p, P 2p and Si 2p) from its own site in the perfect crystal, or for one of the defect's own atoms from its reference", "rows": ["Ge1 0.781 0.450 1.263 +1.50 +0.46", "P2 -0.781 -0.450 -1.263 +2.41 -0.03", "C3 -0.827 -0.477 0.547 -2.26 +1.30", "C4 -2.263 -1.305 -1.866 -2.52 +1.17", "C5 0.713 -1.302 -1.857 -2.51 +1.22", "C6 -0.773 1.270 -1.857 -2.50 +1.22", "C7 2.366 -0.478 0.611 -2.46 +0.48", "C8 0.769 2.287 0.612 -2.46 +0.49", "C9 0.764 0.441 3.222 -2.45 +0.50", "Si10 -2.303 -3.124 -1.245 +2.77 +0.47", "Si11 -3.858 -0.430 -1.246 +2.77 +0.47", "Si12 -2.305 -1.329 -3.792 +2.76 +0.44", "Si13 2.322 -0.435 -1.255 +2.78 +0.45", "Si14 0.784 2.230 -1.256 +2.78 +0.45", "Si15 0.759 -3.123 -1.244 +2.77 +0.49", "Si16 -2.326 2.220 -1.244 +2.77 +0.49"]}, "references": {"Ge_Si(0)": "One Ge lies on a 4-fold site of Si, with 4 C at 1.96 Å. The site of Si that holds Ge is of kind 2 of 2, which has 4 C at 1.89 to 1.90 Å in the perfect crystal.", "P_Si(+1)": "One P lies on a 4-fold site of Si, with 4 C at 1.82 Å. The site of Si that holds P is of kind 1 of 2, which has 4 C at 1.88 to 1.89 Å in the perfect crystal."}, "primitive_cell_Å": ["3.0779 0.0000 0.0000", "-1.5390 2.6655 0.0000", "0.0000 0.0000 10.0772"], "supercell_matrix": [[0, 4, 0], [2, -1, -1], [-5, -2, 0]], "nearest_image_Å": 12.3}, "run_times": ["r²SCAN relaxation in VASP, with core levels and a triplet's single point, 3 runs (160 atoms): 405 to 460 s each on 16 vCPUs (AMD EPYC, Intel Xeon).", "r²SCAN relaxation of the perfect cell in VASP, with core levels (160 atoms): 178 s on 16 vCPUs (AMD EPYC).", "r²SCAN single point in VASP, and its Bader charges in critic2, 4 runs (160 atoms): 349 to 429 s each on 16 vCPUs (AMD EPYC).", "r²SCAN single points without a core hole and with each, in VASP, from a semilocal warm-up, 4 runs (160 atoms): 279 to 826 s each on 16 vCPUs (AMD EPYC, Intel Xeon).", "HSE06 single point without a core hole, in VASP, from a semilocal warm-up, 4 runs (160 atoms): 402 to 648 s each on 16 vCPUs (AMD EPYC, Intel Xeon).", "HSE06 single point with a core hole, in VASP, from a semilocal warm-up, 7 runs (160 atoms): 405 to 800 s each on 16 vCPUs (AMD EPYC, Intel Xeon).", "PBEsol single points without a core hole and with each, in VASP, from a semilocal warm-up, 4 runs (160 atoms): 99 to 644 s each on 16 vCPUs (AMD EPYC, Intel Xeon).", "PBEsol single point without a core hole, in VASP, from a semilocal warm-up (160 atoms): 79 s on 16 vCPUs (AMD EPYC)."]}